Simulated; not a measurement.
{"formula": "NbC", "space_group": "Fm-3m", "property": "relaxed structure and ground state", "method": {"name": "B3LYP", "program": "dft", "in_general": "The crystal is relaxed with density functional theory in a plane-wave PAW code, using B3LYP, a hybrid functional that was fitted to molecules, with a fifth of exact exchange, with spin. DFT starts from a learned potential's guess (PET-MAD or PET-OMat) where that lies near the starting structure, and from the starting structure too where the guess goes far. A few collinear magnetic orders are tried wherever a moment survives, and the relaxation keeps the starting symmetry unless such an order lowers it. All this is at 0 K, for perfectly ordered crystals, without zero-point energy, spin–orbit coupling, a Hubbard U or long-range dispersion forces. Here r²SCAN relaxes each crystal first and searches its magnetic orders. B3LYP then relaxes it again on a coarser k-mesh, and its energy is corrected to the usual mesh by the change that r²SCAN shows between the two. In HSE06, where we tested it, that leaves an error of about 2 meV per atom in an insulator, and up to 20 in a metal. Where both functionals give a crystal no moments and a gap of over 0.15 eV, and r²SCAN shows that the coarser mesh displaces its structure, that is corrected in the same way."}, "notes": ["B3LYP began from r²SCAN's result, and ran on a coarser k-mesh. Its energy is corrected to the usual mesh by the change that r²SCAN shows between the two, which in a metal leaves it uncertain by 5 to 20 meV per atom."], "structure": {"cell": {"a": 4.499}, "sites": [["Nb", "4a", 0, 0, 0], ["C", "4b", 0.5, 0.5, 0.5]], "relaxed_in": "B3LYP", "starting_structure": "a measured one from the Crystallography Open Database", "before_relaxation": {"space_group": "Fm-3m", "cell": {"a": 4.469}, "sites": [["Nb", "4a", 0, 0, 0], ["C", "4b", 0.5, 0.5, 0.5]]}}, "values": {"volume_Å3_per_atom": 11.39, "density_g_per_cm3": 7.65, "formation_energy_eV_per_atom": -0.57, "band_gap_eV": 0.0, "magnetic_order": "none"}, "measured": ["Measured at an unlisted temperature: a = 4.469 Å (Wyckoff, Crystal Structures, volume 1, 1963; COD 9008682). The relaxed volume is 2.0% larger."], "notes_on_the_results": {"notes": ["Relaxed NbC: space group Fm-3m, 2 atoms in the primitive cell, 11.39 Å³ per atom, 7.65 g/cm³", "Neighbours: Nb has 6 C at 2.25 Å and 12 Nb at 3.18 Å [NbC₆ octahedron]. C has 6 Nb at 2.25 Å.", "Formation energy: −0.570 eV per atom, from bcc Nb (space group Im-3m) and graphite (space group P6_3/mmc).", "Magnetism: no moments. r²SCAN gives no moments. A start with parallel high spins in B3LYP ends with a net moment of 0.07 μB per formula unit, on 1,728 k-points. So faint a moment can come from the mesh, and it was tested on two finer ones. On 2,744 points it dies away. Held at its first size there, it raises the energy by 0.89 meV per atom. On 4,913 points it dies away. Held at its first size there, it raises the energy by 1.03 meV per atom. So the state without moments is given.", "r²SCAN had relaxed the crystal to 11.25 Å³ per atom.", "Band gap (B3LYP): none, so it is a metal."]}, "run_times": {"this_calculation": ["r²SCAN single point, 8 runs (2 atoms): from 1 s (13×13×13 k-mesh, light settings) to 16 s (21×21×21 k-mesh, spin-polarised) on 4 vCPUs (Intel Xeon), summing to 39 s.", "r²SCAN relaxation, 2 runs (2 atoms): 4 s (21×21×21 k-mesh, 2 steps) and 12 s (16×16×16 k-mesh, 5 steps) on 4 vCPUs (Intel Xeon).", "B3LYP single point, 3 runs (2 atoms, 12×12×12 k-mesh): from 16 s to 62 s (spin-polarised) on 16 vCPUs, summing to 1.7 min.", "B3LYP relaxation, 2 runs (2 atoms, 12×12×12 k-mesh, 4 steps): 54 s and 2.5 min (spin-polarised) on 16 vCPUs (Intel Xeon).", "B3LYP single point, 8 runs (2 atoms): from 65 s (14×14×14 k-mesh) to 6.5 min (17×17×17 k-mesh, spin-polarised) on 16 vCPUs (Intel Xeon), summing to 31 min.", "Together these used 9.6 vCPU-hours."]}}